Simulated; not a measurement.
{"formula": "Fe2P5O15", "space_group": "Pc", "property": "effective masses", "method": {"name": "r²SCAN+U without spin–orbit coupling or phonons, as the bare bands' conductivity masses, averaged over each edge's carriers at 300 K", "program": "The DFT code and BoltzTraP2 26.3.1"}, "notes": ["A carrier's mass is the harmonic mean over directions.", "The distance to the next band is the least at one k-point, among the states within 0.1 eV of the edge.", "A density-of-states mass is that of one band with both spins which would hold as many carriers.", "The moments are held in their order, which a real crystal may have lost at 300 K. Another order, even of nearly the same energy, can halve or double a heavy mass.", "Values are capped at 50 mₑ. A heavier mass is only rough, and the interpolation's noise can make it far too light.", "These masses can depend strongly on the U, and with the same U two codes differed by a quarter in one of our tests. Real carriers in such a crystal may hop as small polarons, which are left out.", "Coordinates of k are in the reciprocal axes of the conventional cell.", "The remaining notes are on the crystal's structure and ground state.", "In our tests on oxides, the gap in r²SCAN with a U missed measured ones by 0.5 eV on average, and was about as often too wide as too narrow.", "r²SCAN+U can choose the wrong magnetic order, or give one to a crystal that really has none."], "caution": "Some of these results are doubtful; see the notes after them.", "values": {"electron_mass_mₑ": 14, "electron_masses_by_direction_mₑ": {"along a": 4.5, "normal to the ab plane": "over 50", "along b": "over 50"}, "electron_density_of_states_mass_mₑ": 10, "effective_density_of_conduction_states_at_300_K_per_cm3": 8.4e+20, "conduction_bottom_at": "Γ", "distance_to_the_next_conduction_band_of_its_spin_eV": 0.0, "distance_to_the_conduction_bottom_of_the_other_spin_eV": 3.15, "hole_mass_mₑ": "over 50", "hole_masses_by_direction_mₑ": {"at 3° from the normal to the bc plane": "over 50", "along b": "over 50", "at 3° from c": "over 50"}, "hole_density_of_states_mass_mₑ": 23, "effective_density_of_valence_states_at_300_K_per_cm3": 2.8e+21, "valence_top_at": "zone-boundary point k = (0, 0.5, 0)", "distance_to_the_next_valence_band_of_its_spin_eV": 0.0, "distance_to_the_valence_top_of_the_other_spin_eV": 1.71}, "structure": {"cell": {"a": 5.257, "b": 8.056, "c": 13.409, "beta": 106.85}, "sites": [["Fe", "2a", 0, 0.2091, 0], ["Fe", "2a", 0.1402, 0.2146, 0.4382], ["P", "2a", 0.0694, 0.4339, 0.2231], ["P", "2a", 0.4262, 0.3196, 0.8608], ["P", "2a", 0.5779, 0.0249, 0.3244], ["P", "2a", 0.563, -0.008, 0.6069], ["P", "2a", 0.7194, 0.3261, 0.5777], ["O", "2a", 0.133, 0.3284, 0.1436], ["O", "2a", 0.2184, 0.2873, 0.9129], ["O", "2a", 0.3062, 0.4363, 0.7615], ["O", "2a", 0.2756, 0.0311, 0.5511], ["O", "2a", 0.4013, 0.1275, 0.3678], ["O", "2a", 0.4585, 0.1536, 0.7963], ["O", "2a", 0.4355, 0.3602, 0.5194], ["O", "2a", 0.5693, 0.0947, 0.213], ["O", "2a", 0.6949, 0.3773, 0.919], ["O", "2a", 0.7256, 0.1587, 0.644], ["O", "2a", 0.7045, 0.1134, 0.0509], ["O", "2a", 0.8119, 0.4537, 0.6702], ["O", "2a", 0.8685, 0.0194, 0.3856], ["O", "2a", 0.9178, 0.3097, 0.5186], ["O", "2a", 1.0065, 0.3567, 0.3153]], "relaxed_in": "r²SCAN+U (U = 2.5 eV on Fe)", "starting_structure": "a calculated one from the Materials Project"}, "ground_state": {"method": "r²SCAN+U", "program": "dft", "energy_above_hull_meV_per_atom": 28, "magnetic_order": "ferrimagnetic", "kind_of_order_is_decided_in_this_method": false}, "notes_on_the_results": {"notes": ["Electrons, whose edge lies at Γ: 4.55 mₑ along a, 780 normal to the ab plane and 2100 along b, with a harmonic mean of 13.5. Their density-of-states mass, that of one band with both spins which would hold as many carriers as all their valleys do, is 10.4 mₑ. Two bands of one spin meet at the edge, to within 5 meV. The other spin's edge lies about 3.15 eV higher.", "Holes, whose edge lies at the zone-boundary point k = (0, 0.5, 0): 860 mₑ at 3° from the normal to the bc plane, 1500 along b and 2000 at 3° from c, with a harmonic mean of 1300. Their density-of-states mass, that of one band with both spins which would hold as many carriers as all their valleys do, is 23.1 mₑ. Two bands of one spin meet at the edge, to within 5 meV. The other spin's edge lies about 1.71 eV lower.", "The gap of these bands, 0.47 eV, is well under HSE06's, 1.03, but HSE06 can overstate the gaps of such compounds, so either may be the nearer.", "The real crystal may be a metal, without these band edges.", "The remaining notes are on the crystal's structure and ground state.", "The crystal's relaxation moved far from the starting structure.", "The magnetic order is undecided, since the lowest states are too close to rank with confidence."], "on_the_method": {"known_error": "We have no test on magnets or on bands as narrow as its electrons' and holes', whose masses depend strongly on the functional and the U, and whose real carriers often hop as small polarons."}}, "run_times": {"this_property": ["r²SCAN+U single point with band energies, 5 runs (44 atoms, 96 k-points, spin-polarised): from 75 s (bands at 1 k-point) to 9.3 min (bands at 320 k-points) on 16 vCPUs (AMD EPYC), summing to 24 min.", "BoltzTraP2, band interpolation and Boltzmann transport (44 atoms, 8 bands, 91 irreducible k-points): 3 s on 4 vCPUs (AMD EPYC).", "Together these used 6.3 vCPU-hours."]}}